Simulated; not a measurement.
{"formula": "CsAuPuTe3", "space_group": "P2_1/m", "property": "relaxed structure and formation energy", "method": {"name": "r²SCAN+rVV10", "program": "dft", "known_error": "On compounds of Pa to Cm in our tests, with or without rVV10, it missed over 50 measured formation enthalpies by 0.07 to 0.08 eV per atom and 147 volumes by 2.2% on average."}, "notes": ["A learned potential took the relaxation's first steps, and DFT finished it. No distortion of lower symmetry was looked for, except any that an order of spins or orbitals brings, so the crystal may be unstable against one.", "The hull is built from a list of measured and predicted phases of these elements, in the same method. Most of those were relaxed by a learned potential and then loosely by DFT, which in a few left the potential's cell as it was.", "In our tests the cohesive energies of 22 transition metals missed by 0.4 eV per atom on average, and a compound carries its elements' errors in proportion.", "In our tests the cohesive energies of Th to Cm missed by up to 1 eV per atom.", "The density takes Pu's mass number as 244.", "A label such as Te1 counts that element's sites, in the structure's order.", "The formation energy is relative to bcc Cs, fcc Au, distorted δ-Pu (not its usual form, antiferromagnetic in r²SCAN+rVV10, unlike the real metal) and trigonal Te.", "A partly filled 5f shell has several states in r²SCAN, and a calculation can end in one that is up to 0.1 eV per atom above the lowest, with another gap and another ranking of the magnetic orders. An order of the 5f electrons can distort a crystal far more here than it really does: in our tests it strained a cubic one by 3.5%.", "The moments on plutonium are the spins alone, without the orbital moment, which opposes the spin and is usually as large or larger. The real moments on plutonium, and their order, may be quite different, or they may vanish. With five 5f electrons plutonium's real moment is about 1 μB at most, and with six it is zero, so a larger spin here doesn't mean a larger real moment.", "Plutonium has no stable isotope, so this crystal is radioactive.", "Without spin–orbit coupling, a narrow gap in r²SCAN+rVV10 of a compound of Sb, Te, Hg or Tl can be too wide as well as too narrow.", "r²SCAN+rVV10 can choose the wrong magnetic order, or give one to a crystal that really has none."], "structure": {"cell": {"a": 4.446, "b": 11.437, "c": 8.548, "beta": 104.63}, "sites": [["Cs", "2e", 0.2385, 0.25, 0.5004], ["Au", "2e", 0.5033, 0.25, 0.081], ["Pu", "2a", 0, 0, 0], ["Te", "2e", 0.9169, 0.25, 0.8743], ["Te", "4f", 0.3795, 0.5457, 0.7495]], "relaxed_in": "r²SCAN+rVV10", "before_relaxation": {"source": "a calculated one from the Alexandria database", "space_group": "Cmcm", "cell": {"a": 4.464, "b": 17.23, "c": 11.426}, "sites": [["Cs", "4c", 0, 0.2481, 0.25], ["Au", "4c", 0, 0.5363, 0.25], ["Pu", "4a", 0, 0, 0], ["Te", "4c", 0, 0.9357, 0.25], ["Te", "8f", 0, 0.3796, 0.5452]]}}, "values": {"formation_energy_eV_per_atom": -1.022, "energy_above_hull_meV_per_atom": 0, "cohesive_energy_eV_per_atom": 3.66, "band_gap_eV": 0.23, "gap_is_direct": false, "least_direct_gap_eV": 0.27, "density_g_per_cm3": 7.56, "volume_Å3_per_atom": 35.04, "magnetic_order": "antiferromagnetic", "kind_of_order_is_decided_in_this_method": true, "net_moment_μB_per_formula_unit": 0.0, "dimensions_of_bonding": 3, "is_polar": false, "nearest_neighbours_Å": {"Au–Te": 2.73, "Pu–Te": 3.04, "Cs–Te": 3.8}, "neighbours": {"Cs": "8 Te at 3.80 to 3.96 Å", "Au": "4 Te (2 at 2.73, 1 at 2.75 and 1 at 2.85 Å) and 2 Pu at 3.59 Å [AuTe₄ tetrahedron, angles 105 to 118°]", "Pu": "6 Te (2 at 3.04, 2 at 3.08 and 2 at 3.09 Å) and 2 Au at 3.59 Å [PuTe₆ octahedron, angles 85 to 95°]", "Te1": "2 Au at 2.75 and 2.85 Å, 2 Pu at 3.04 Å and 2 Cs at 3.80 and 3.82 Å", "Te2": "1 Au at 2.73 Å, 2 Pu at 3.08 and 3.09 Å and 3 Cs (1 at 3.82, 1 at 3.84 and 1 at 3.96 Å)"}, "lowest_mixture_of_other_formulas": [{"formula": "PuTe2", "space_group": "P4/nmm", "share_of_atoms": 0.5, "formation_energy_eV_per_atom": -1.239, "structure_is_from": "the Materials Project"}, {"formula": "CsAuTe", "space_group": "Pmma", "share_of_atoms": 0.5, "formation_energy_eV_per_atom": -0.791, "structure_is_from": "the Materials Project"}], "energy_above_that_mixture_meV_per_atom": -7}, "notes_on_the_results": {"notes": ["The crystal's relaxation began in space group Cmcm with 12 atoms in the primitive cell, and didn't keep that symmetry.", "Through its 4 Te, Au shares edges with 4 Pu, and corners with 2 Au (Au–Te–Au 105°). Through its 6 Te, Pu shares edges with 4 Au and 2 Pu, and corners with 2 Pu (Pu–Te–Pu 140°). That count leaves out Cs.", "Another structure of this formula, one built by analogy with a form of CsAuUTe₃, in space group Cmcm, is level with the crystal, and has nearly the same volume.", "Its gap is called direct or indirect in the zone of the magnetic cell, which is twice as large as the crystal's primitive cell and folds its bands. Spin–orbit coupling, which is left out, splits the 5f bands of plutonium, and may change the band gap markedly.", "Its bands and formation energy have no values with spin–orbit coupling, since the further runs for that didn't find the crystal's gap again, even without the coupling. In r²SCAN+rVV10 their gaps are 0.27 eV with it and 0.16 eV without it, on their own k-mesh."]}, "run_times": {"relaxation_and_ground_state": ["The learned potential PET-OMat, first guess at the structure, which DFT may not use (12 atoms): 15 s on 4 vCPUs (AMD EPYC).", "r²SCAN+rVV10 single point (12 atoms, 24 k-points, spin-polarised): 5.1 min on 4 vCPUs (Intel Xeon).", "r²SCAN+rVV10 single point, 10 runs (spin-polarised): from 62 s (12 atoms, 96 k-points, light settings) to 8.7 min (24 atoms, 48 k-points, light settings) on 16 vCPUs, summing to 40 min.", "r²SCAN+rVV10 single point, 2 runs (24 atoms, spin-polarised): 4.5 min (48 k-points, light settings) and 13 min (60 k-points) on 32 vCPUs (Intel Xeon).", "r²SCAN+rVV10 relaxation, 4 runs (spin-polarised): from 5.9 min (12 atoms, 288 k-points, 6 steps) to 9.5 min (12 atoms, 270 k-points, 6 steps) on 16 vCPUs (AMD EPYC), summing to 29 min.", "r²SCAN+rVV10 relaxation, 3 runs (24 atoms, spin-polarised): from 30 min (24 k-points, 7 steps) to 1.8 h (144 k-points, 8 steps) on 32 vCPUs, summing to 2.9 h.", "r²SCAN+rVV10 relaxation, with its SCF unconverged (24 atoms, 144 k-points, spin-polarised): 6.7 min on 16 vCPUs (AMD EPYC).", "r²SCAN+rVV10 single point with band energies, 4 runs (24 atoms, spin-polarised): from 3.8 min (60 k-points, bands at 26 k-points) to 13 min (16 k-points, bands at 13 k-points) on 16 vCPUs, summing to 37 min.", "r²SCAN+rVV10 single point with band energies (24 atoms, 60 k-points, bands at 86 k-points, spin-polarised): 8.3 min on 32 vCPUs (Intel Xeon).", "r²SCAN+rVV10+SOC single point with band energies, with its SCF unconverged (24 atoms, 16 k-points, bands at 13 k-points): 24 min on 16 vCPUs (AMD EPYC).", "r²SCAN+rVV10+SOC single point with band energies (24 atoms, 16 k-points, bands at 13 k-points): 32 min on 32 vCPUs (Intel Xeon).", "Together these used 159 vCPU-hours."]}}